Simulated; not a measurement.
{"formula": "Sr2PbBiP", "space_group": "P2_1/m", "property": "refractive index and optical absorption", "method": {"name": "r²SCAN+rVV10 by independent particles, moved to HSE06's gap, without excitons, local fields, phonons or spin–orbit coupling", "program": "dft", "known_error": "In our test on PbTe, whose gap spin–orbit coupling nearly closes, this method falsely made it a solar cell of 28% efficiency."}, "notes": ["If p, d or f levels of Pb and Bi form a band edge, spin–orbit coupling mixes them, which can shrink the spread between polarisations.", "Coordinates of k are in the reciprocal axes of the conventional cell.", "The remaining notes are on the crystal's structure and ground state.", "The ground state's two gaps alone don't show whether spin–orbit coupling has inverted the bands.", "Without spin–orbit coupling, the gap in r²SCAN+rVV10 of a compound of Pb, Bi or Po can be far wider than the real one, as it is in PbTe and Bi₂Te₃.", "With spin–orbit coupling a gap in r²SCAN+rVV10 is usually too narrow, unless the bands are inverted, so it needn't be nearer the real one than the gap without."], "caution": "Some of these results are doubtful; see the notes after them.", "structure": {"cell": {"a": 8.767, "b": 4.478, "c": 9.223, "beta": 102.63}, "sites": [["Sr", "2e", 0.1441, 0.25, 0.3985], ["Sr", "2e", 0.292, 0.25, 0.8742], ["Pb", "2e", 0.5049, 0.25, 0.3644], ["Bi", "2e", 0.6883, 0.25, 0.8401], ["P", "2e", 0.8028, 0.25, 0.3565]], "relaxed_in": "r²SCAN+rVV10", "starting_structure": "a calculated one from the Alexandria database"}, "values": {"refractive_index_at_long_wavelengths": 3.85, "electronic_permittivity": 14.8, "refractive_index_at_589_nm": 3.45, "refractive_index_at_589_nm_by_polarisation": {"along b": 2.31, "along c": 3.86, "perpendicular to the bc plane": 4.39}, "birefringence_at_long_wavelengths": 1.361, "birefringence_at_589_nm": 2.083, "abbe_number": null, "onset_of_direct_absorption_at_1_per_μm_eV": 0.87, "onset_above_band_gap_eV": 0.45, "onset_of_direct_absorption_at_10_per_μm_eV": 1.08, "direct_absorption_at_589_nm_per_μm": 37, "efficiency_of_an_ideal_solar_cell_0.5_μm_thick_by_direct_absorption_percent": 7.7}, "ground_state": {"method": "r²SCAN+rVV10", "program": "dft", "energy_above_hull_meV_per_atom": 42, "magnetic_order": "none"}, "notes_on_the_results": {"notes": ["Spin–orbit coupling takes much of HSE06's least direct gap, so this spectrum, which lacks it, may be far from the real one.", "Every transition is moved up by 0.14 eV, which makes the least direct gap 0.84 eV, as in HSE06. The band gap in HSE06 is 0.41 eV, and without phonons nothing is absorbed between the two.", "The transition across r²SCAN+rVV10's least direct gap, at a point near k = (0.33, 0, −0.39), is allowed: its Kane energy 2|p|²/m is 1.01 eV, as a mean over polarisations.", "Some polarisation reaches 1 per μm at 0.84 eV, and at 1.52 eV all of them do, a spread of 0.67 eV. The first polarisation lies at 41° from c and the last at 15° from a, 77° apart.", "Up to 8 eV, the mean ε₂, smoothed by 0.1 eV, has peaks of 14 at 1.2 eV, 14 at 1.9 eV and 14 at 3.6 eV.", "Light of 589 nm lies above the direct gap, so the index there is the real part of a complex one, which we haven't tested and which can change fast with the wavelength. The mean index doesn't rise from 656 nm to 486, where it is 3.97 and 2.92, so it has no Abbe number.", "Sunlight (AM1.5G) offers 66.9 mA/cm² above the band gap of 0.41 eV, of which a film 500 nm thick on a mirror, with no reflection at its front, absorbs 52.1 by direct transitions. With only the radiative loss of a perfect absorber with that gap, a film's efficiency would be 7.7%.", "Spin–orbit coupling, which is left out, narrows the least direct gap by 0.45 eV, and may move the onsets by as much. A solar cell's efficiency could be far from this one.", "Spin–orbit coupling may invert these bands, which would make this spectrum's edge false.", "The onsets share the error of HSE06's gap. In our tests on 27 semiconductors to which it gave under 1 eV, HSE06 missed the measured gap by 0.2 eV on average."]}, "run_times": {"this_property": ["HSE06 single point with band energies, 3 runs (10 atoms, 48 k-points): from 14 s (bands at 9 k-points) to 45 s (bands at 10 k-points) on 16 vCPUs, summing to 96 s.", "r²SCAN+rVV10 single point with independent-particle optics (10 atoms, 100 k-points, 50-point k-mesh for the optics, 135 bands, k·p interpolation between the k-points): 2.4 min on 4 vCPUs (Intel Xeon).", "r²SCAN+rVV10 single point with independent-particle optics (10 atoms, 100 k-points, 1 k-point for the optics, 38 empty bands): 97 s on 4 vCPUs (Intel Xeon).", "Together these used 42 vCPU-minutes."]}}